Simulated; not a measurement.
{"series": "Capture at the levels of C_O–Si_Hf in Hf₀.₅Zr₀.₅O₂ in hafnia's polar orthorhombic form, with Hf and Zr in alternate (001) planes", "what_changes": "the charge", "about": "These values are gathered from the members' own records, and the series may have further members that aren't given here. A pair of members is compared in the methods that have both. The methods disagree on it if two put it in opposite orders, each by more than any stated margin, and it's otherwise too close to tell if one is within that margin. Signs are counted likewise. A percentage is null where the mean size is within the margin. Agreement between methods doesn't show that they're right.", "quantities": [{"quantity": "the level above the valence band, in eV", "methods_and_checks": ["DFT, in supercells of 120 to 224 sites, with the screened hybrid HSE06, r²SCAN with 1/ε∞ of exact exchange (DD-r²SCAN), the middle-range hybrid HISS and plain r²SCAN. Each has its own band edges and its own curves, along the line between the two charges' minima. A small v is a vacancy. HSE06's levels passed their lab check, missing 55 measured ones, mostly in Si, Ge and GaN, by 0.13 eV on average (10% of the gap), while HISS's and r²SCAN's failed it. HSE06's differences within a host missed by 0.14 eV, nearly their own mean size, its only three in oxides were about 0.4 eV too shallow, and no gate oxide or silicon nitride was checked."], "members": [{"member": "(+1/0)", "note": "It lies on site 4 of O's 4 kinds (2 Hf and 2 Zr at a mean 2.19 Å in the crystal). 0 is never the stable charge. Its own record has further notes. In C_O–Si_Hf(+1), C has left its site.", "HSE06": 3.64, "DD-r²SCAN": 4.12, "HISS": 4.4, "r²SCAN": 2.84}, {"member": "(0/-1)", "note": "It lies on site 4 of O's 4 kinds (2 Hf and 2 Zr at a mean 2.19 Å in the crystal). 0 is never the stable charge. -1 is never the stable charge. Its own record has further notes.", "HSE06": 3.52, "DD-r²SCAN": 3.73, "HISS": 4.06, "r²SCAN": 2.64}], "agreement": {"margin": 0.03, "all methods": {"on_each_member's_sign": {"agree": 2, "disagree": 0}, "on_each_pair's_order": {"disagree": 0}}, "DD-r²SCAN against HSE06": {"on_each_member's_sign": {"agree": 2, "disagree": 0}, "on_each_pair's_order": {"disagree": 0}, "mean_difference": 0.345, "mean_absolute_difference_as_percent_of_the_mean_size": 9.6, "mean_absolute_difference_in_changes_between_members_as_percent_of_their_mean_size": 225.0}, "HISS against HSE06": {"on_each_member's_sign": {"agree": 2, "disagree": 0}, "on_each_pair's_order": {"disagree": 0}, "mean_difference": 0.65, "mean_absolute_difference_as_percent_of_the_mean_size": 18.2, "mean_absolute_difference_in_changes_between_members_as_percent_of_their_mean_size": 183.3}, "r²SCAN against HSE06": {"on_each_member's_sign": {"agree": 2, "disagree": 0}, "on_each_pair's_order": {"disagree": 0}, "mean_difference": -0.84, "mean_absolute_difference_as_percent_of_the_mean_size": 23.5, "mean_absolute_difference_in_changes_between_members_as_percent_of_their_mean_size": 66.7}}}, {"quantity": "the mean of the two charges' relaxation energies, in eV", "methods_and_checks": ["DFT, in supercells of 120 to 224 sites, with the screened hybrid HSE06, r²SCAN with 1/ε∞ of exact exchange (DD-r²SCAN), the middle-range hybrid HISS and plain r²SCAN. Each has its own band edges and its own curves, along the line between the two charges' minima. A small v is a vacancy. These missed their lab check: 20 in HSE06, mostly in GaN, were too large by 0.17 eV on average (53% of their mean), as an offset and not a factor, though changes within a host were good to 28%."], "members": [{"member": "(+1/0)", "note": "It lies on site 4 of O's 4 kinds (2 Hf and 2 Zr at a mean 2.19 Å in the crystal). 0 is never the stable charge. Its own record has further notes. In C_O–Si_Hf(+1), C has left its site.", "HSE06": 1.19, "DD-r²SCAN": 1.24, "HISS": 1.3, "r²SCAN": 1.12}, {"member": "(0/-1)", "note": "It lies on site 4 of O's 4 kinds (2 Hf and 2 Zr at a mean 2.19 Å in the crystal). 0 is never the stable charge. -1 is never the stable charge. Its own record has further notes. HSE06's, DD-r²SCAN's, HISS's and r²SCAN's rest on an extended curve.", "DD-r²SCAN": 2.43, "r²SCAN": 2.25}]}, {"quantity": "the classical barrier to capturing an electron, in eV, where the level is in the gap and the curves give one under 2.5", "methods_and_checks": ["DFT, in supercells of 120 to 224 sites, with the screened hybrid HSE06, r²SCAN with 1/ε∞ of exact exchange (DD-r²SCAN), the middle-range hybrid HISS and plain r²SCAN. Each has its own band edges and its own curves, along the line between the two charges' minima. A small v is a vacancy. These missed their lab check: half of 16 in HSE06 were 0.12 to 2.3 eV where the measured activation energy is under 0.09, so a high one doesn't show that the real capture is slow."], "members": [{"member": "(+1/0)", "note": "It lies on site 4 of O's 4 kinds (2 Hf and 2 Zr at a mean 2.19 Å in the crystal). 0 is never the stable charge. Its own record has further notes. In C_O–Si_Hf(+1), C has left its site."}, {"member": "(0/-1)", "note": "It lies on site 4 of O's 4 kinds (2 Hf and 2 Zr at a mean 2.19 Å in the crystal). 0 is never the stable charge. -1 is never the stable charge. Its own record has further notes. HSE06's, DD-r²SCAN's, HISS's and r²SCAN's rest on an extended curve.", "HSE06": 0.08, "DD-r²SCAN": 0.01, "HISS": 0.08, "r²SCAN": 0.09}]}, {"quantity": "the classical barrier to capturing a hole, in eV, where the level is in the gap and the curves give one under 2.5", "methods_and_checks": ["DFT, in supercells of 120 to 224 sites, with the screened hybrid HSE06, r²SCAN with 1/ε∞ of exact exchange (DD-r²SCAN), the middle-range hybrid HISS and plain r²SCAN. Each has its own band edges and its own curves, along the line between the two charges' minima. A small v is a vacancy. These missed their lab check: half of 16 in HSE06 were 0.12 to 2.3 eV where the measured activation energy is under 0.09, so a high one doesn't show that the real capture is slow."], "members": [{"member": "(+1/0)", "note": "It lies on site 4 of O's 4 kinds (2 Hf and 2 Zr at a mean 2.19 Å in the crystal). 0 is never the stable charge. Its own record has further notes. In C_O–Si_Hf(+1), C has left its site."}, {"member": "(0/-1)", "note": "It lies on site 4 of O's 4 kinds (2 Hf and 2 Zr at a mean 2.19 Å in the crystal). 0 is never the stable charge. -1 is never the stable charge. Its own record has further notes."}]}]}